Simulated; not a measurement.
{"formula": "ZnZrN2", "space_group": "P3m1", "property": "point defect", "of": {"defect": "C on N's site", "site": ["N", "1c", "2/3", "1/3", 0.1898]}, "method": {"name": "HSE06 supercell at one k-point, with the atoms held where r²SCAN left them after a search in PBEsol, and corrected for its size", "program": "VASP 6.6.1, with our DFT code for the band gap and the permittivities, and pydefect 0.10.1 for the correction", "known_error": "Only two deep acceptors' levels were checked, which were 0.06 and 0.13 eV deeper than measured."}, "notes": ["Each charge's spin was chosen at a k-point that splits degenerate levels, and in PBEsol unless another came close there, so a higher one may be the true one. Only the nearest neighbours are listed, so longer bonds may be left out.", "The remaining notes are on the crystal's structure and ground state.", "The gap in r²SCAN is typically 20 to 30% too narrow, by our tests."], "caution": "Some of these results are doubtful; see the notes after them.", "values": {"host_band_gap_eV": 3.21, "stable_charges": [1, 0, -1], "transition_levels": [{"charges": "+1/0", "above_valence_band_eV": 0.27, "below_conduction_band_eV": 2.94}, {"charges": "0/-1", "above_valence_band_eV": 0.59, "below_conduction_band_eV": 2.62}]}, "structure": {"cell": {"a": 3.279, "c": 5.274}, "sites": [["Zn", "1a", 0, 0, 0], ["Zr", "1b", "1/3", "2/3", 0.4479], ["N", "1a", 0, 0, 0.6332], ["N", "1c", "2/3", "1/3", 0.1898]], "relaxed_in": "r²SCAN", "starting_structure": "a calculated one from the Materials Project"}, "ground_state": {"method": "r²SCAN", "program": "our DFT code", "energy_above_hull_meV_per_atom": 0, "magnetic_order": "none"}, "notes_on_the_results": {"notes": ["Charges from +1 to −1 were calculated, in a supercell of 72 atoms whose images lie 9.8 Å apart. There, at one mean-value k-point, away from Γ, VASP relaxed ten defect structures with PBEsol, and then, with r²SCAN, the best at each charge that the defect held. A relaxation stops, often at its first step in the second functional, once it is predicted to gain under 4 meV more in the first or 8 meV in the second, and that gain is counted. One that runs out of steps may have up to 50 meV left. The size correction (after Kumagai and Oba) uses a static permittivity of 14 to 48 by axis. Of two sites it is on the one that is lowest at a charge of −1, by 1.04 eV in PBEsol. Its other charges were started only there, and on another site its levels may differ.", "VASP then ran HSE06 on four of the defect's structures and on the perfect cell, with the atoms held. Those are the states that were stable in r²SCAN or might become so, and the hybrid hasn't tested any other charge. The valence-band top is the perfect cell's highest level, moved by r²SCAN's step from its k-point to the true top, and the gap of 3.2 eV is HSE06's by our DFT code.", "As the Fermi level rises through the gap, the defect's charge goes from +1 to 0, then −1. (+1/0) lies 0.27 eV above the valence-band top and 2.94 eV below the conduction-band bottom. (0/−1) lies 0.59 eV above the valence-band top and 2.62 eV below the conduction-band bottom.", "Counting from the valence-band top, the study from r²SCAN's energies, in the same gap, has (+1/0) at 0.47 eV; (0/−1) at 0.70 eV. Not all of that study's levels are settled.", "At a charge of −1, it has 3 Zn at 2.08 Å and 3 Zr at 2.29 to 2.32 Å, where N had 3 Zn at 2.14 Å and 3 Zr at 2.33 Å. At a charge of 0, with one unpaired electron and 46% of the atoms' spin on one C, it has 3 Zn at 2.07 to 2.12 Å and 3 Zr at 2.39 to 2.43 Å, where N had 3 Zn at 2.14 Å and 3 Zr at 2.33 Å. At a charge of +1, with two unpaired electrons and 40% of the atoms' spin on one C, it has 3 Zn at 2.10 to 2.15 Å and 3 Zr at 2.47 Å, where N had 3 Zn at 2.14 Å and 3 Zr at 2.33 Å.", "HSE06 often makes so wide a gap too narrow, by a few tenths of an eV or, in the widest, by over 2 eV, so levels may lie further from one edge or both than is given, and one just inside the true gap may be missed."]}, "run_times": {"this_property": ["Our DFT code, r²SCAN single point (4 atoms, 240 k-points): 5 s on 4 vCPUs (AMD EPYC).", "Our DFT code, HSE06 single point with band energies, 2 runs (4 atoms, 240 k-points): 15 s (bands at 1 k-point) and 16 s (bands at 2 k-points) on 16 vCPUs (AMD EPYC).", "Our DFT code, r²SCAN single point with band energies (4 atoms, 450 k-points, bands at 4 k-points): 5 s on 4 vCPUs (AMD EPYC).", "Our DFT code, r²SCAN DFPT Γ-point phonons, permittivity and Born charges with their ground state (4 atoms, 240 k-points, further k-points of its own for the field's response): 20 s on 4 vCPUs (AMD EPYC).", "pydefect, finite-size charge corrections, 18 runs: 2 to 3 s each on 4 vCPUs, summing to 44 s.", "Its runs, timed or not, include those on the perfect crystal, and the semilocal search for the defect's structures."]}}